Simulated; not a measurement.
{"formula": "NaAg2", "space_group": "Fd-3m", "property": "relaxed structure and formation energy", "method": {"name": "r²SCAN", "program": "dft", "known_error": "On alloys and other crystals with few anions or none in our tests, it missed measured formation enthalpies by 0.05 eV per atom and volumes by 1.5% on average."}, "notes": ["A learned potential took the relaxation's first steps, and DFT finished it. No distortion of lower symmetry was looked for, except any that an order of spins or orbitals brings, so the crystal may be unstable against one.", "The hull is built from a list of measured and predicted phases of these elements, in the same method. Most of those were relaxed by a learned potential and then loosely by DFT, which in a few left the potential's cell as it was.", "In our tests the cohesive energies of 22 transition metals missed by 0.4 eV per atom on average, and a compound carries its elements' errors in proportion.", "The states at the Fermi level are averaged over about 0.1 eV.", "The formation energy is relative to bcc Na and fcc Ag."], "caution": "Some of these results are doubtful; see the notes after them.", "values": {"formation_energy_eV_per_atom": -0.074, "energy_above_hull_meV_per_atom": 0, "cohesive_energy_eV_per_atom": 2.35, "band_gap_eV": 0.0, "states_at_fermi_level_per_eV_per_atom": 0.27, "unenhanced_sommerfeld_coefficient_mJ_per_K2_per_mol_of_atoms": 0.64, "density_g_per_cm3": 6.39, "volume_Å3_per_atom": 20.68, "magnetic_order": "none", "dimensions_of_bonding": 3, "is_polar": false, "nearest_neighbours_Å": {"Ag–Ag": 2.8, "Na–Ag": 3.28}, "neighbours": {"Na": "12 Ag at 3.28 Å and 4 Na at 3.43 Å", "Ag": "6 Ag at 2.80 Å and 6 Na at 3.28 Å [icosahedron]"}, "lowest_mixture_of_other_formulas": [{"formula": "Na2Ag7", "space_group": "R-3m", "share_of_atoms": 0.536, "formation_energy_eV_per_atom": -0.022, "structure_is_from": "Alexandria"}, {"formula": "Na6Ag7", "space_group": "R-3m", "share_of_atoms": 0.464, "formation_energy_eV_per_atom": -0.041, "structure_is_from": "Alexandria"}], "energy_above_that_mixture_meV_per_atom": -43}, "measured": ["Measured at an unlisted temperature: a = 7.923 Å (Kienast et al., Zeitschrift für anorganische und allgemeine Chemie, 1961; COD 1509675). The relaxed volume is 0.2% smaller.", "The measured Debye temperature is 233 K, from the low-temperature heat capacity, on a polycrystal (Borchert et al., Inorganic Chemistry, 2026).", "The measured Sommerfeld coefficient is 2.7 mJ/K² per mole of formula units, corrected for about 5 wt% of silver impurity, from the low-temperature heat capacity, on a polycrystal (Borchert et al., Inorganic Chemistry, 2026).", "Measured: Sommerfeld coefficient 0.9 mJ/(K² mol of atoms) (corrected for about 5 wt% of silver impurity, from the low-temperature heat capacity, on a polycrystal).", "Measured: volume 20.72 Å³/atom (diffraction)."], "structure": {"origin_choice": 2, "cell": {"a": 7.917}, "sites": [["Na", "8a", 0.125, 0.125, 0.125], ["Ag", "16d", 0.5, 0.5, 0.5]], "relaxed_in": "r²SCAN", "before_relaxation": {"source": "a measured one from the Crystallography Open Database", "space_group": "Fd-3m", "origin_choice": 2, "cell": {"a": 7.923}, "sites": [["Na", "8a", 0.125, 0.125, 0.125], ["Ag", "16d", 0.5, 0.5, 0.5]]}}, "notes_on_the_results": {"notes": ["Learned potentials relaxed some other structures of this formula and put them higher, and DFT didn't calculate them, so one may still be lower. The nearest is in space group P6_3/mmc, and is estimated to lie about 10 meV per atom higher.", "The relaxed crystal is itself among the listed phases, one from the Materials Project, and the Materials Project or the COD lists a sample in its space group.", "No lower state came from starting with parallel spins."]}, "run_times": {"relaxation_and_ground_state": ["r²SCAN single point, 5 runs (6 atoms): from 2 s (7×7×7 k-mesh, light settings) to 16 s (4×4×4 k-mesh, spin-polarised) on 4 vCPUs, summing to 40 s.", "r²SCAN relaxation (6 atoms, 7×7×7 k-mesh, 3 steps): 13 s on 4 vCPUs (Intel Xeon).", "r²SCAN single point with band energies (6 atoms, 7×7×7 k-mesh, bands at 72 k-points): 11 s on 4 vCPUs (Intel Xeon).", "Together these used 4.3 vCPU-minutes."]}}